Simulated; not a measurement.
{"formula": "SrAuScTe3", "space_group": "Cmcm", "property": "Bader charges", "method": {"name": "r²SCAN+rVV10, with Bader's analysis of the density", "program": "our DFT code", "known_error": "In our tests on over 100 crystals, our DFT code's and VASP's mean charges of an element differed by 0.01 e in the median, and by about 0.3 e at most, in perchlorates, where our DFT code's match a calculation with all the electrons."}, "notes": ["Sites are numbered by element in the order of the structure's list, and are given only where an element's atoms differ by 0.05 e or more.", "A Bader charge is not an oxidation state: in a salt it's usually smaller, and in an alloy it also counts how the atoms share the space.", "Our own script averages the atoms' charges, and gives any maximum of the density on a bond between two like atoms of a non-metal or metalloid to those atoms.", "The values leave out spin–orbit coupling.", "The remaining notes are on the crystal's structure and ground state.", "Without spin–orbit coupling, a narrow gap in r²SCAN+rVV10 of a compound of Sb, Te, Hg or Tl can be too wide as well as too narrow.", "With spin–orbit coupling a gap in r²SCAN+rVV10 is usually too narrow, so it needn't be nearer the real one than the gap without."], "values": {"mean_charges_e": {"Sr": 1.49, "Au": -0.46, "Sc": 1.71, "Te": -0.91}, "charges_of_unlike_sites_e": {"Te1": -0.84, "Te2": -0.94}, "mean_basin_volumes_Å3": {"Sr": 20.1, "Au": 24.9, "Sc": 12.1, "Te": 38.0}}, "structure": {"cell": {"a": 4.273, "b": 14.382, "c": 11.14}, "sites": [["Sr", "4c", 0, 0.2331, 0.25], ["Au", "4c", 0, 0.539, 0.25], ["Sc", "4a", 0, 0, 0], ["Te", "4c", 0, 0.9151, 0.25], ["Te", "8f", 0, 0.3606, 0.5441]], "relaxed_in": "r²SCAN+rVV10", "starting_structure": "a calculated one from the Alexandria database"}, "ground_state": {"method": "r²SCAN+rVV10", "program": "our DFT code", "energy_above_hull_meV_per_atom": 54, "magnetic_order": "none"}, "run_times": {"this_property": ["Our DFT code, r²SCAN+rVV10 single point with Bader charges (12 atoms, 108 k-points): 41 s on 4 vCPUs (AMD EPYC)."]}}